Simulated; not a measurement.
{"material": "amorphous Zr₇₃Co₂₇", "nominal_atomic_percent": {"Co": 27.0, "Zr": 73.0}, "how_its_cells_were_made": "The learned potential PET-OMat-S 1.0 cooled 6 melts of about 100 atoms (starting temperature 1700 to 2000 K) at 14 to 16 K/ps, with its pressure corrected to DFT's, to 45% of their starting temperature, and then to 300 K in a few ps. VASP, in r²SCAN at one k-point, with collinear spin from a ferromagnetic start, then relaxed each glass's atoms and volume at 0 K. So fast a quench leaves more disorder than a real glass has, and the composition may really crystallise or unmix.", "cell": "Number 2 of 6. One cell's values scatter about the glass's.", "atoms_in_the_cell": {"Co": 28, "Zr": 75}, "structure": {"method": "A learned potential's quench, relaxed in r²SCAN by VASP.", "cubic_cell_side_angstrom": 12.616, "positions_angstrom": {"Co": [[9.32, 7.91, 5.83], [6.63, 6.94, 2.98], [4.02, 12.47, 11.9], [11.23, 11.74, 12.39], [2.93, 3.27, 10.09], [8.58, 11.52, 2.92], [7.52, 3.18, 4.16], [2.38, 7.96, 4.65], [10.49, 1.66, 11.45], [11.79, 3.76, 7.98], [11.61, 8.83, 2.76], [1.79, 2.74, 5.33], [10.31, 1.49, 8.82], [0.48, 10.32, 10.68], [1.39, 0.13, 2.44], [5.01, 12.34, 4.81], [7.07, 1.16, 5.89], [3.92, 4.3, 6.28], [12.57, 4.3, 2.68], [0.55, 7.0, 6.03], [7.58, 11.06, 8.63], [11.75, 11.76, 5.78], [7.04, 3.73, 9.17], [6.06, 7.35, 8.38], [9.89, 7.18, 9.62], [3.27, 7.41, 8.83], [3.04, 11.31, 7.74], [7.91, 2.57, 1.72]], "Zr": [[6.39, 7.61, 0.6], [2.08, 2.73, 2.78], [7.68, 5.85, 7.5], [4.66, 4.97, 8.78], [2.04, 9.92, 2.23], [1.07, 4.57, 0.44], [2.49, 7.91, 12.52], [4.9, 7.64, 10.65], [4.28, 7.93, 2.92], [12.46, 1.63, 0.8], [4.43, 6.8, 6.32], [5.64, 4.87, 3.96], [12.24, 1.44, 7.2], [9.71, 3.81, 9.63], [4.93, 0.24, 7.3], [10.82, 5.98, 7.53], [2.25, 12.57, 5.46], [9.14, 10.32, 0.64], [12.16, 8.93, 0.25], [2.33, 5.63, 10.6], [6.86, 0.74, 3.32], [8.61, 5.46, 4.68], [9.96, 11.74, 7.66], [1.4, 5.41, 7.71], [11.81, 5.81, 10.77], [0.31, 3.02, 10.25], [2.43, 5.31, 4.56], [2.87, 2.09, 12.42], [5.61, 11.76, 10.05], [10.49, 9.78, 10.3], [12.0, 0.08, 10.33], [12.38, 1.13, 4.12], [8.89, 8.04, 2.72], [5.08, 4.61, 11.77], [7.53, 5.92, 10.57], [6.35, 3.36, 6.65], [7.7, 2.57, 11.77], [7.75, 5.01, 1.44], [11.47, 8.84, 7.07], [0.52, 11.14, 8.02], [0.53, 9.88, 4.73], [7.34, 9.37, 10.89], [5.28, 9.6, 7.87], [10.1, 3.26, 3.1], [3.9, 5.44, 1.53], [5.32, 2.66, 1.55], [6.5, 12.55, 0.34], [9.45, 0.76, 1.18], [8.84, 12.3, 10.8], [2.17, 8.77, 7.12], [4.39, 2.17, 4.73], [11.3, 7.0, 4.5], [11.02, 6.04, 1.69], [10.38, 3.79, 0.01], [9.97, 10.16, 4.58], [0.43, 8.03, 9.59], [7.26, 11.27, 5.84], [1.54, 11.59, 12.6], [9.52, 3.12, 6.57], [6.43, 10.22, 2.73], [12.27, 4.11, 5.3], [2.53, 0.37, 9.8], [3.9, 12.47, 2.36], [2.91, 9.97, 10.02], [9.5, 0.64, 4.78], [4.54, 10.16, 0.16], [4.1, 10.1, 4.96], [5.16, 2.09, 10.11], [6.91, 8.16, 5.23], [11.72, 11.39, 2.2], [2.63, 2.55, 7.66], [7.77, 1.2, 8.4], [1.1, 7.12, 2.59], [8.44, 8.71, 8.08], [9.49, 7.31, 12.14]]}}, "density": {"method": "The volume that VASP's r²SCAN gave after the learned potential's quench.", "known_error": "Against 31 measured amorphous metals it was 3% high on average, and its root-mean-square error in a change was 9%.", "g_per_cm3": 7.02}}